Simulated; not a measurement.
{"capacitor": "A film of wurtzite GaN (0001), 8 cation planes thick, at the polar bulk's lattice, between Nb(110) electrodes", "model": "It's a periodic stack at 0 K, which starts as one domain with abrupt, coherent interfaces, though the search may move their outermost anions. One slab of the electrode joins the film's top to the next image's bottom, which shorts the capacitor. The cell's area is 43.8 Å², each plane has 5 of the film's cations, and the electrodes are strained onto it. Unless a change is named, the film starts stoichiometric, in whole bilayers. Polarisation is counted from the flat, layered form's, so it points to the metal-polar face.", "method": "Plane-wave PAW DFT in VASP 6.6.1 at 520 eV, with 4 irreducible k-points, Gaussian smearing of 0.15 eV and no spin. For each face the learned potential PET-MAD proposed structures, from a basin-hopping search of the registry and the outermost atoms' places, at one orientation of the electrode. Where it found several low ones, they were ranked by three DFT steps each, in a film of 6 cation planes whose middle was held as in the bulk. The whole stack's atoms and its third cell vector were then relaxed in r²SCAN+rVV10, with PET-MAD proposing the steps. Every other method is a single point on that structure. A barrier is the distance from the Fermi level to the film's band edge, extrapolated to its outermost cations along the straight line of the electrostatic potential at its middle's atoms, whose slope is the field. In a polar (001) fluorite that line is fitted with a tail from each face, which falls to 31% a plane, so its field is the one that the middle would have without the faces' distortions. r²SCAN+rVV10's edges are those of a crystal that repeats the film's middle, on a Γ-centred mesh and without spin–orbit coupling. Each other method's edges are those, moved by its difference from r²SCAN+rVV10 in the bulk. r²SCAN+rVV10, PBEsol, LDA and RPBE, whose gaps are too small, are each self-consistent in the whole stack. The values with HSE06's edges keep r²SCAN+rVV10's potential and Fermi level in the stack. The polarisation is the Berry phase of the crystal that repeats the middle, and the displacement field adds the electrons' response to the film's field, by PBEsol's optical permittivity. A layer's offset is null where it lacks a fifth or more of the bulk's anions. A contact is a pair within 1.2 times the sum of its covalent radii, and isn't a bond where anions lie between two metals.", "known_errors": "These ideal interfaces miss our marks against measured ones, which are rough, oxidised and full of defects. Our 52 barriers with HSE06's edges are a mean of 0.6 eV (28%) off, counting three that we couldn't calculate as wholly wrong, and their changes between electrodes 0.47 eV (94%), with 71% of signs right. In GaN the Fermi level always came out too near the valence band, by up to 1.2 eV. In our own tests, HSE06 in the whole stack differed from its edges alone by a mean of 0.15 eV, and by up to 0.7 (25%). An electrode twice as thick moved two stacks' barriers by up to 0.07 eV (3%), and Quantum ESPRESSO matched VASP's PBEsol barriers to a mean of 0.01 eV (under 1%). The barriers' changes on switching also miss our mark. Eight are a mean of 0.7 eV (130%) from measured ones, which is worse than guessing no change. SrRuO₃'s screening length on BaTiO₃ is 2.1 and 3.4 times two measured ones. An electrode twice as thick moved two stacks' changes by 0.05 eV (14 and 10%). Faces of nearly the same energy can have very different barriers, and the search can miss a lower one. Between HfO₂, Hf₀.₅Zr₀.₅O₂ and ZrO₂ on one electrode, beyond the usual shift between those films, 30% of the barriers differed by over 0.25 eV (14% of their mean), and the worst by 2.5 eV, which can reverse the change on switching. So such a difference may come from the face that was found, and not from the film or electrode.", "numerical_checks": "The relaxation took 6 DFT points, and left a largest force of 0.028 eV/Å. A single point with spin ended with no moment over 0.05 µB. A finer k-mesh moves PBEsol's barriers by up to 0.012 eV (0.6% of its gap), and the voltage across the film from 0.732 to 0.726 V (by 1%).", "doubts": ["Some of these results are doubtful; see the notes after them."], "the_film's_bulk": {"lattice": "stress-free", "atoms_in_its_cell": 4, "that_cell's_r²SCAN+rVV10_edges_A": [3.181, 3.181, 5.181], "angles_deg": [90.0, 90.0, 120.0], "gaps_eV": {"r²SCAN+rVV10": 2.32, "PBEsol": 1.91, "LDA": 1.96, "RPBE": 2.01, "TASK": 3.0, "HSE06": 3.25}, "the_polar_phase's_r²SCAN+rVV10_polarisation_across_the_film_uC_per_cm2": 133.9, "its_PBEsol_optical_permittivity": 5.9}, "the_electrodes": {"crystal": "bcc Nb", "face": "Nb(110)", "r²SCAN+rVV10_bulk_a_b_c_A": [3.295, 3.295, 3.295], "principal_strains_to_fit_the_film_percent": [-1.5, -3.5], "atomic_planes": 5, "atoms_in_its_first_plane": {"Nb": 6}}, "polarised_upwards": {"outcome": "It stays polar, with 101% of the bulk's polarisation across its middle.", "between_the_outermost_cation_planes_A": 18.08, "barriers_at_the_bottom_and_top_eV": {"HSE06's edges on r²SCAN+rVV10's line-up": {"for_electrons": [0.56, 1.35], "for_holes": [2.68, 1.89]}, "r²SCAN+rVV10": {"for_electrons": [0.18, 0.98], "for_holes": [2.12, 1.32]}, "PBEsol": {"for_electrons": [-0.02, 0.71], "for_holes": [1.92, 1.18]}, "LDA": {"for_electrons": [0.04, 0.77], "for_holes": [1.91, 1.19]}, "RPBE": {"for_electrons": [0.03, 0.78], "for_holes": [1.97, 1.22]}, "PBEsol_on_a_finer_k-mesh": {"for_electrons": [-0.01, 0.72], "for_holes": [1.9, 1.18]}}, "r²SCAN+rVV10_in_the_middle": {"upward_polarisation_of_its_structure_at_no_field_uC_per_cm2": 135.6, "upward_displacement_field_uC_per_cm2": 137.9, "strain_across_the_film_percent": 0.0}, "r²SCAN+rVV10_cation_planes_from_the_bottom": {"height_A": [0.0, 2.57, 5.17, 7.75, 10.35, 12.94, 15.55, 18.08], "cations'_offset_above_their_layer's_anions_A": [1.67, 0.64, 0.65, 0.65, 0.65, 0.65, 0.67, -1.18], "that_offset_in_the_bulk_A": [0.64, 0.64, 0.64, 0.64, 0.64, 0.64, 0.64, 0.64], "states_at_the_Fermi_level_per_eV_and_cation": [0.084, 0.0045, 0.00062, 0.00018, 0.0005, 0.004, 0.033, 0.11], "cations'_mean_Bader_charge_e": [0.84, 1.62, 1.62, 1.62, 1.62, 1.62, 1.38, 0.2]}, "r²SCAN+rVV10_structure": {"formula": "N40Ga40Nb30", "cell_A": [[0.0, 5.51, 0.0], [-7.953, 2.755, 0.0], [0.796, -1.237, 32.77]], "only_these_atoms_are_printed": "those from 0.7 Å inside the outermost cations' planes to 3.7 Å outside"}}, "notes_on_the_results": {"doubts": ["In this stack, the top electrode's plane 1, counted from the film, rearranged, with atoms 0.5 Å (rms) from its crystal's sites.", "In this stack, the bottom face reacted in the search and isn't abrupt, as the electrode took 2 of the film's N in each cell, against 5 of its cations in a plane.", "In this stack, the top face reacted in the search and isn't abrupt, as the electrode took 3 of the film's N in each cell, against 5 of its cations in a plane.", "In this stack, in r²SCAN+rVV10 a band edge at a face is within 0.3 eV of the Fermi level or past it, so carriers may spill into the film and screen it more than they would with the true gap."]}, "run_times": ["r²SCAN+rVV10 relaxation of the film's bulk crystal in VASP (4 atoms): 376 s on 32 vCPUs (AMD EPYC).", "r²SCAN+rVV10, PBEsol, LDA, RPBE, TASK band edges of the film's bulk crystal in VASP (4 atoms): 32 s on 32 vCPUs (AMD EPYC).", "HSE06 band edges of the film's bulk crystal in VASP (4 atoms): 191 s on 32 vCPUs (AMD EPYC).", "r²SCAN+rVV10 Berry phases and PBEsol optical permittivity of the film's bulk crystal in VASP (4 atoms): 230 s on 32 vCPUs (AMD EPYC).", "r²SCAN+rVV10 relaxation of an electrode's bulk crystal in VASP (2 atoms): 360 s on 16 vCPUs (AMD EPYC).", "search for an interface's structure with the learned potential PET-MAD, 2 runs (70 atoms): 250 s each on 32 vCPUs (AMD EPYC).", "first relaxation of a capacitor with the learned potential PET-MAD, 5 runs (90 to 110 atoms): 12 to 16 s each on 8 vCPUs (AMD EPYC, Intel Xeon).", "r²SCAN+rVV10 relaxation of a capacitor in VASP, with steps from PET-MAD, 5 runs (90 to 110 atoms): 2,153 to 4,189 s each on 32 vCPUs (AMD EPYC, Intel Xeon).", "r²SCAN+rVV10 single point of a capacitor in VASP, with Bader charges by critic2 (110 atoms): 1,173 s on 32 vCPUs (AMD EPYC).", "PBEsol, LDA, RPBE single points of a capacitor in VASP (110 atoms): 1,245 s on 32 vCPUs (Intel Xeon).", "PBEsol single point of a capacitor in VASP (110 atoms): 1,204 s on 32 vCPUs (AMD EPYC).", "r²SCAN+rVV10 single point of a capacitor with spin in VASP (110 atoms): 2,711 s on 32 vCPUs (AMD EPYC).", "single points of a capacitor in VASP, with no result: 2,722 s on 32 vCPUs (AMD EPYC).", "r²SCAN+rVV10 band edges and Berry phase of a crystal that repeats the film's middle in VASP (4 atoms): 42 s on 32 vCPUs (Intel Xeon)."]}